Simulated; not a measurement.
{"material": "amorphous SiO₂/largely crystalline HfO₂ with an oxide layer of 75% Li and 25% Ba", "family": "dipole layers between amorphous silica and largely crystalline hafnia", "design": {"dopant": "Li", "codopant": "Ba", "share": 25}, "added_cations_1e14_per_cm2": {"Ba": 1.81, "Li": 5.44}, "method": "Learned potentials made this structure. NEP89 quenched the two films, and PET-MAD relaxed them, and then, with every mass set to 25 u, melted the middle of the stack at 5000 K, held it at 3200 K for 4.5 ps, cooled it to 1400 K in 9 ps and then to 100 K, and relaxed it. r²SCAN at 500 eV (PAW, Γ point, dipole correction) then relaxed it for up to 12 steps, towards 0.12 eV/Å. Atoms tagged 0 stayed where the potentials put them, and those tagged 2 moved as one body. The undoped stacks' and crystalline oxides' values were calculated beforehand in the DFT code, with the same PAW files. A threshold shift is the vacuum step of a blank, which is the same stack with a layer of HfO₂, less this stack's.", "check_against_measurements": "This method missed its check: for six elements, differences between mean shifts were 0.32 V off, where 0.25 was allowed and predicting no change gives 0.44. That supports a large change's direction, and not its size. The other quantities are unchecked. No measured shift was compared for Ba. No measured shift was compared for Li.", "limits": "There is no silicon channel, gate metal or fixed charge, and the layer was put at the interface by hand. The potentials have no explicit long-range electrostatics. PET-MAD's energies favour large dipoles more than r²SCAN's do, so it probably exaggerates differences between layers. The slab's free faces can set its gap. The melt's height is fixed by an assumed volume for each oxide, which the added thickness mostly repeats.", "note": "This is one small glass. Its step scatters from glass to glass by 0.6 to 1.2 V, depending on the layer, so only the mean of many is a prediction. A state's shares are as the DFT code divides it among the atoms, and another division would give other shares.", "zero_of_the_shifts": "The blank only adds HfO₂ to HfO₂, which should shift nothing, yet its vacuum step lies 0.26 ± 0.05 V from that of the stack with no layer, for an unknown cause. So the zero of these shifts is unsure by about that much, and those from the blank were mostly more negative than the measured ones.", "threshold_shift_of_all_cells_V": {"mean": -1.077, "standard_error": 0.077, "cells": 126, "mean_from_the_stack_with_no_layer": -0.805}, "r2SCAN": {"vacuum_step_hafnia_less_silica_eV": -0.2, "slab_gap_eV": 4.04, "highest_filled_state_shares": {"O": 0.96, "Si": 0.0, "Hf": 0.04, "Li": 0.0, "Ba": 0.0}, "lowest_empty_state_shares": {"O": 0.69, "Si": 0.18, "Hf": 0.07, "Li": 0.03, "Ba": 0.03}, "threshold_shift_V": -1.625, "largest_force_left_eV_per_angstrom": 0.099, "dopants": {"Ba": {"effective_coordination_number": 4.8, "oxygen_bond_angstrom": 2.681, "share_of_its_oxygens_on_Si": 0.42, "share_of_its_oxygens_on_Hf": 0.67}, "Li": {"effective_coordination_number": 3.29, "oxygen_bond_angstrom": 1.967, "share_of_its_oxygens_on_Si": 0.41, "share_of_its_oxygens_on_Hf": 0.76}}, "Si_O_Si_bridges": 43, "oxygens_on_one_Si": 10, "O_O_bonds": 0}, "structure_from_the_learned_potentials": {"cell_angstrom": [10.5, 10.5, 28.0], "elements": "O Si O O O O O O Si Si O O O Si O O O Si O O Si O O O Si Si O Si Si Si Si O O O O O O Si Si O Si O Si O O O O O Si Si O O O Si O O O Si O O Si O Si O O Si Si O O O O O Hf O O O Hf O O O O O O O O O Hf O Hf O O O O O O O Hf O O O O O Hf O Hf O O O Hf O Hf Hf Hf O O O Hf O Hf Hf O O O Hf Hf O Hf O Hf O O Hf O O O Hf O Hf Hf Hf O Hf O O Li Ba Li Li O Ba Li Li Li O O O O", "tags": "1100001100011111010100011011000110001000100101011100010010010101011010002121112222112222121221221112211112122222121211112112212221221111121221111111111111111", "positions_angstrom": [[9.392, 4.028, 12.159], [0.779, 1.17, 9.509], [7.84, 9.416, 5.85], [8.157, 5.403, 7.639], [1.144, 0.239, 6.097], [3.814, 4.537, 5.837], [6.12, 9.147, 10.847], [6.695, 0.854, 9.88], [5.002, 1.686, 6.372], [2.759, 5.348, 6.8], [5.724, 2.92, 5.626], [0.764, 2.665, 13.186], [4.135, 10.273, 9.502], [2.964, 9.637, 10.492], [7.416, 5.868, 11.702], [5.099, 7.245, 12.195], [7.448, 3.324, 9.148], [8.95, 5.41, 11.48], [1.737, 1.59, 8.219], [10.436, 0.022, 17.033], [8.158, 5.497, 6.012], [0.932, 2.723, 5.899], [3.029, 6.828, 6.218], [9.271, 5.168, 9.904], [9.735, 8.356, 12.002], [9.995, 9.21, 8.902], [9.672, 8.672, 10.392], [10.119, 2.528, 12.026], [6.322, 9.556, 6.416], [4.019, 7.942, 6.834], [8.679, 4.283, 8.69], [5.25, 5.663, 10.177], [9.854, 6.668, 12.016], [1.177, 5.092, 6.699], [6.14, 9.698, 8.034], [0.122, 8.522, 5.854], [8.597, 8.991, 12.903], [4.744, 5.787, 8.696], [5.435, 4.437, 6.081], [9.903, 0.354, 8.952], [5.813, 5.895, 11.689], [5.652, 0.36, 5.756], [0.051, 3.935, 6.477], [5.229, 4.625, 12.489], [9.838, 3.474, 7.871], [5.294, 2.827, 10.591], [8.956, 8.503, 7.89], [1.712, 0.191, 10.419], [1.563, 8.699, 13.879], [6.192, 2.304, 9.324], [4.578, 7.365, 8.271], [5.369, 8.294, 6.002], [9.338, 4.465, 5.523], [5.185, 8.91, 12.223], [8.583, 6.984, 5.612], [2.973, 9.179, 6.744], [0.31, 2.397, 10.496], [1.333, 9.26, 6.701], [5.412, 1.902, 7.918], [9.131, 1.328, 12.274], [9.041, 8.372, 6.268], [2.604, 8.124, 10.241], [1.845, 1.586, 6.599], [5.701, 9.46, 13.616], [5.596, 4.886, 7.643], [5.165, 2.998, 12.232], [5.731, 10.051, 9.54], [3.397, 1.702, 6.19], [0.707, 8.857, 12.506], [3.217, 5.222, 8.383], [0.969, 8.95, 8.257], [6.674, 5.241, 5.382], [6.408, 7.596, 22.191], [10.262, 7.865, 17.459], [10.364, 5.858, 22.565], [3.471, 8.006, 16.243], [8.327, 0.158, 17.271], [6.452, 0.737, 17.743], [2.306, 9.354, 22.612], [5.111, 9.345, 22.561], [2.624, 4.099, 20.788], [10.405, 4.11, 20.601], [4.442, 9.421, 18.798], [2.581, 3.134, 16.076], [2.307, 5.848, 22.606], [7.88, 0.6, 20.8], [6.406, 0.597, 22.188], [7.552, 9.35, 22.618], [6.353, 1.873, 15.128], [10.411, 0.601, 20.604], [3.767, 9.698, 11.95], [10.356, 2.361, 22.555], [2.63, 0.599, 20.797], [2.661, 5.041, 13.932], [5.161, 7.591, 20.603], [7.883, 7.604, 20.807], [1.415, 9.16, 16.628], [6.631, 3.582, 16.052], [2.364, 0.269, 17.619], [5.154, 4.096, 20.595], [2.3, 2.353, 22.607], [6.276, 2.283, 13.167], [0.69, 1.05, 18.644], [8.017, 8.841, 16.37], [2.407, 3.136, 14.133], [10.413, 7.615, 20.612], [2.777, 7.69, 13.526], [7.877, 4.105, 20.795], [3.745, 5.848, 21.078], [7.548, 2.35, 22.606], [8.995, 5.854, 21.091], [1.157, 4.102, 22.185], [3.722, 6.507, 14.87], [5.16, 0.592, 20.6], [8.072, 0.98, 15.384], [5.11, 5.841, 22.557], [8.143, 7.552, 17.968], [9.21, 1.689, 18.578], [4.134, 7.53, 18.115], [0.76, 6.79, 18.754], [5.105, 2.349, 22.554], [2.082, 8.213, 18.322], [5.682, 6.448, 14.694], [1.162, 7.604, 22.195], [1.157, 0.603, 22.189], [3.35, 5.88, 19.001], [3.746, 9.349, 21.083], [7.552, 5.847, 22.616], [8.99, 2.354, 21.081], [3.889, 2.447, 18.756], [10.362, 9.362, 22.576], [3.741, 2.35, 21.077], [1.231, 2.841, 18.444], [6.133, 6.958, 17.843], [4.675, 1.017, 15.78], [4.368, 0.765, 17.79], [4.174, 5.388, 16.613], [6.402, 4.098, 22.183], [2.797, 4.052, 17.832], [8.999, 9.354, 21.095], [2.631, 7.602, 20.8], [6.285, 5.535, 16.284], [0.633, 8.022, 15.034], [9.209, 6.065, 18.987], [7.893, 0.212, 11.484], [9.486, 3.958, 17.41], [7.246, 8.8, 14.413], [9.058, 0.29, 13.783], [3.748, 2.512, 12.825], [2.088, 6.151, 11.367], [9.479, 7.518, 15.647], [6.523, 10.323, 19.407], [4.036, 10.183, 14.469], [8.358, 9.356, 18.962], [8.199, 6.111, 16.411], [1.193, 5.305, 17.56], [2.089, 9.993, 14.714]]}, "structure_after_r2SCAN": {"cell_angstrom": [10.5, 10.5, 28.0], "elements": "O Si O O O O O O Si Si O O O Si O O O Si O O Si O O O Si Si O Si Si Si Si O O O O O O Si Si O Si O Si O O O O O Si Si O O O Si O O O Si O O Si O Si O O Si Si O O O O O Hf O O O Hf O O O O O O O O O Hf O Hf O O O O O O O Hf O O O O O Hf O Hf O O O Hf O Hf Hf Hf O O O Hf O Hf Hf O O O Hf Hf O Hf O Hf O O Hf O O O Hf O Hf Hf Hf O Hf O O Li Ba Li Li O Ba Li Li Li O O O O", "tags": "1100001100011111010100011011000110001000100101011100010010010101011010002121112222112222121221221112211112122222121211112112212221221111121221111111111111111", "positions_angstrom": [[9.465, 3.868, 12.187], [0.816, 1.099, 9.519], [7.84, 9.416, 5.85], [8.157, 5.403, 7.639], [1.144, 0.239, 6.097], [3.814, 4.537, 5.837], [6.18, 9.136, 10.782], [6.65, 0.869, 9.881], [5.002, 1.686, 6.372], [2.759, 5.348, 6.8], [5.724, 2.92, 5.626], [0.454, 2.112, 13.299], [4.116, 10.204, 9.509], [2.969, 9.489, 10.479], [7.311, 5.402, 11.79], [5.361, 7.232, 12.237], [7.448, 3.324, 9.148], [8.881, 5.201, 11.527], [1.737, 1.59, 8.219], [10.391, -0.837, 16.789], [8.158, 5.497, 6.012], [0.932, 2.723, 5.899], [3.029, 6.828, 6.218], [9.262, 5.089, 9.946], [9.725, 8.184, 11.914], [9.995, 9.21, 8.902], [9.668, 8.547, 10.324], [9.982, 2.299, 12.0], [6.322, 9.556, 6.416], [4.019, 7.942, 6.834], [8.679, 4.283, 8.69], [5.306, 5.725, 10.153], [9.692, 6.518, 12.021], [1.177, 5.092, 6.699], [6.14, 9.698, 8.034], [0.122, 8.522, 5.854], [8.621, 8.917, 12.766], [4.744, 5.787, 8.696], [5.435, 4.437, 6.081], [9.903, 0.354, 8.952], [5.746, 5.761, 11.728], [5.652, 0.36, 5.756], [0.051, 3.935, 6.477], [4.804, 4.552, 12.299], [9.838, 3.474, 7.871], [5.173, 2.882, 10.411], [8.956, 8.503, 7.89], [1.719, 0.063, 10.396], [1.605, 8.138, 13.659], [6.188, 2.311, 9.295], [4.578, 7.365, 8.271], [5.369, 8.294, 6.002], [9.338, 4.465, 5.523], [5.289, 8.868, 12.161], [8.583, 6.984, 5.612], [2.973, 9.179, 6.744], [0.341, 2.282, 10.552], [1.333, 9.26, 6.701], [5.412, 1.902, 7.918], [8.865, 1.2, 12.076], [9.041, 8.372, 6.268], [2.627, 7.982, 10.175], [1.845, 1.586, 6.599], [5.857, 9.567, 13.484], [5.596, 4.886, 7.643], [4.89, 2.898, 12.029], [5.715, 10.063, 9.522], [3.397, 1.702, 6.19], [0.751, 8.541, 12.338], [3.217, 5.222, 8.383], [0.969, 8.95, 8.257], [6.674, 5.241, 5.382], [6.366, 6.635, 21.845], [10.258, 6.96, 17.079], [10.322, 4.897, 22.219], [3.523, 7.359, 15.908], [8.26, -0.648, 17.053], [6.411, -0.241, 17.638], [2.264, 8.393, 22.266], [5.069, 8.384, 22.215], [2.583, 3.138, 20.442], [10.363, 3.149, 20.255], [4.414, 8.444, 18.507], [2.802, 2.418, 15.697], [2.265, 4.887, 22.26], [7.839, -0.361, 20.454], [6.365, -0.364, 21.842], [7.511, 8.389, 22.272], [6.206, 1.1, 14.724], [10.37, -0.36, 20.258], [3.8, 9.514, 11.933], [10.315, 1.4, 22.209], [2.589, -0.362, 20.451], [2.331, 4.61, 13.775], [5.12, 6.63, 20.257], [7.841, 6.643, 20.461], [1.387, 8.308, 16.403], [6.523, 2.763, 15.764], [2.333, -0.667, 17.464], [5.112, 3.135, 20.249], [2.259, 1.392, 22.261], [5.94, 2.13, 12.964], [0.663, 0.196, 18.346], [8.017, 8.07, 16.05], [2.235, 2.705, 13.888], [10.371, 6.654, 20.266], [2.837, 7.199, 13.182], [7.835, 3.144, 20.449], [3.703, 4.887, 20.732], [7.506, 1.389, 22.26], [8.953, 4.893, 20.745], [1.115, 3.141, 21.838], [3.716, 5.901, 14.547], [5.118, -0.369, 20.254], [7.957, 0.277, 15.169], [5.068, 4.88, 22.211], [8.148, 6.682, 17.569], [9.16, 0.855, 18.331], [4.127, 6.576, 17.764], [0.687, 5.852, 18.396], [5.064, 1.388, 22.208], [2.09, 7.188, 17.956], [5.683, 5.744, 14.358], [1.121, 6.643, 21.849], [1.116, -0.358, 21.843], [3.382, 4.895, 18.657], [3.704, 8.388, 20.737], [7.511, 4.886, 22.27], [8.949, 1.393, 20.735], [3.816, 1.551, 18.478], [10.321, 8.401, 22.23], [3.699, 1.389, 20.731], [1.192, 1.961, 17.953], [6.16, 6.083, 17.5], [4.671, 0.284, 15.663], [4.373, -0.147, 17.617], [4.136, 4.782, 16.253], [6.361, 3.137, 21.837], [2.772, 3.172, 17.533], [8.957, 8.393, 20.749], [2.59, 6.64, 20.454], [6.267, 4.733, 15.904], [0.679, 7.284, 14.682], [9.157, 5.144, 18.6], [7.776, -0.095, 11.459], [9.395, 3.062, 16.983], [7.464, 8.733, 14.311], [9.178, 0.128, 13.616], [3.424, 2.328, 12.362], [1.94, 5.878, 11.099], [9.497, 6.68, 15.239], [6.416, 9.154, 19.114], [3.905, 9.577, 14.485], [8.37, 8.423, 18.634], [8.19, 5.283, 15.976], [1.157, 4.392, 17.205], [2.057, 9.357, 14.607]]}, "run_times": ["melt and quench of 2 cells with the learned potential PET-MAD, 64 runs (157 atoms): 1,957 to 4,808 s each on 4 vCPUs (AMD EPYC, Intel Xeon).", "r²SCAN relaxation, 126 runs (157 atoms): 85 to 944 s each on 16 vCPUs (AMD EPYC, Intel Xeon).", "HSE06 single point, 4 runs (157 atoms): 383 to 562 s each on 16 vCPUs (AMD EPYC)."]}